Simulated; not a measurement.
{"formula": "BaAlF6", "space_group": "R-3m", "property": "electric field gradients and quadrupole couplings", "method": {"name": "r²SCAN", "program": "dft", "known_error": "In our tests on 74 crystals, none a known magnet or with a U, 83 quadrupole couplings lay typically 10% from the measured ones, but small ones can be far off, and in four salts with nearly degenerate d orbitals Fe's Mössbauer splittings were mostly 1.6 to 3 times too large."}, "notes": ["The gradients are for atoms at rest. Vzz is the tensor's principal value of largest size. A coupling is the size of eQVzz/h, for the isotope's tabulated quadrupole moment Q (Stone, IAEA, INDC(NDS)-0833, 2021).", "The gradients are those of the magnetic state, whose order, uneven filling of the orbitals or slight distortion can give a site a gradient or an asymmetry that the structure's symmetry forbids. Where it makes a site's atoms differ, the largest is given. An NQR line leaves out the hyperfine field of that order, which would split it.", "The remaining notes are on the crystal's structure and ground state.", "Without a U, r²SCAN can turn an insulating oxide or halide with moments into a metal.", "r²SCAN can give a metal moments that are too large, or that the real one lacks, and can choose the wrong order."], "caution": "Some of these results are doubtful; see the notes after them.", "values": {"sites": {"Ba": {"Vzz_1e21_V_per_m2": 5.59, "asymmetry": 0.0, "isotope": "137Ba", "quadrupole_coupling_size_MHz": 31.9, "highest_NQR_line_MHz": 15.9}, "Al": {"Vzz_1e21_V_per_m2": -0.39, "asymmetry": 0.0, "Vzz_axis": "along c", "isotope": "27Al", "quadrupole_coupling_size_MHz": 1.38, "highest_NQR_line_MHz": 0.415}, "F": {"Vzz_1e21_V_per_m2": -6.29, "asymmetry": 0.43}}}, "structure": {"cell": {"a": 7.244, "c": 7.151}, "sites": [["Ba", "3a", 0, 0, 0], ["Al", "3b", 0, 0, 0.5], ["F", "18h", 0.1144, 0.8856, 0.6513]], "relaxed_in": "r²SCAN", "starting_structure": "a calculated one from the Alexandria database"}, "ground_state": {"method": "r²SCAN", "program": "dft", "energy_above_hull_meV_per_atom": 81, "magnetic_order": "ferromagnetic", "kind_of_order_is_decided_in_this_method": false}, "notes_on_the_results": {"notes": ["By Löwdin's projections, Al's p orbital along the axis of Vzz holds 0.39 electrons, and the two across it 0.36 each on average. These counts move charge from anions to cations, so they compare only between sites with like neighbours, and to about 0.03 electron. In our tests an imbalance of under 0.2 electron followed the gradient poorly.", "At Ba and F, a coarser mesh of k-points may change the gradient by up to a quarter, or by 0.04 × 10²¹ V/m² where it is small.", "The remaining notes are on the crystal's structure and ground state.", "The magnetic order is undecided, since the lowest states are too close to rank with confidence."]}, "run_times": {"this_property": ["r²SCAN single point with electric field gradients, 2 runs (8 atoms, spin-polarised): 27 s (2,000 k-points) and 31 s (4,394 k-points) on 16 vCPUs (AMD EPYC).", "r²SCAN single point (8 atoms, 1,008 k-points, spin-polarised): 16 s on 16 vCPUs (AMD EPYC).", "Together these used 20 vCPU-minutes."]}}